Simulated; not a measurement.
{"formula": "Y4AgAl12", "space_group": "Im-3m", "property": "orbital make-up of the electronic states", "method": {"name": "r²SCAN, with Löwdin's projections of the states", "program": "our DFT code", "known_error": "In our tests on 61 crystals, our DFT code and VASP agreed within 0.05 eV on a centre and 1 point on a share nine times in ten, but another choice of orbitals often changes a share by 10 to 60% of itself, and typically moves a centre by 0.1 eV, or by 0.3 for an early metal's d and 0.7 for a metal's p."}, "notes": ["Our DFT code projects the states on free atoms' orbitals, made orthogonal by Löwdin's method, and our own script averages over energy, so counts and shares are approximate.", "A shell's centre is the mean energy of the middle 80% of its filled states, over all its element's atoms, and its marks are the means around their 10% and 90% points. Its count includes its share of the bonds, so a formally empty shell has one too.", "Energies are from the Fermi level, and states are counted down to −12 eV, or −17 for Y 4d and Al 3p. A shell may have gaps between its marks, so its centre is a mean and needn't be a level. Weight in a distant band can pull a mark far out, and the centre too.", "Densities of states are of both spins, and are converged to about 5%, except beside narrow peaks and in dips. Those at the Fermi level are averaged over about 0.1 eV, so beside a steep edge they take in its tail.", "The rest of the states lies in shells that aren't named, such as most elements' outer s, or in no orbital, as between the atoms. Most metals' empty p shells aren't projected on, so their neighbours' counts and shares take in part of that weight.", "The d shell of Y is wide enough to take in part of the neighbours' states, so its weight in the filled states and at the Fermi level can be too high."], "structure": {"cell": {"a": 8.676}, "sites": [["Y", "8c", 0.25, 0.25, 0.25], ["Ag", "2a", 0, 0, 0], ["Al", "12d", 0.25, 0, 0.5], ["Al", "12e", 0.3024, 0, 0]], "relaxed_in": "r²SCAN", "starting_structure": "a calculated one from the Alexandria database"}, "values": {"filled_shells": {"Y 4d": {"electrons_per_atom": 2.5, "centre_eV": -2.46, "lower_mark_eV": -5.9, "upper_mark_eV": -0.6}, "Ag 4d": {"electrons_per_atom": 9.7, "centre_eV": -6.33, "lower_mark_eV": -6.9, "upper_mark_eV": -5.5}, "Al 3p": {"electrons_per_atom": 2.1, "centre_eV": -3.41, "lower_mark_eV": -7.4, "upper_mark_eV": -1.0}}, "states_at_the_fermi_level_per_eV_per_atom": 0.33, "mean_states_per_eV_per_atom_in_ranges_from_the_fermi_level": {"−1.5 to 0 eV": 0.35, "−0.3 to 0 eV": 0.29, "0 to 0.3 eV": 0.36, "0 to 1.5 eV": 0.38}, "shares_at_the_fermi_level_percent": {"Al 3p": 42, "Y 4d": 39, "Ag 4d": 1, "the rest": 17}, "states_at_the_fermi_level_per_eV_per_atom_of_its_element": {"Y 4d": 0.54, "Ag 4d": 0.063, "Al 3p": 0.2}}, "ground_state": {"method": "r²SCAN", "program": "our DFT code", "energy_above_hull_meV_per_atom": 14, "magnetic_order": "none"}, "notes_on_the_results": {"notes": ["Within 1.5 eV of the Fermi level the density of states, per eV and atom and averaged over about 0.1 eV, is highest (0.57) at the upper end of that range. Within 1.5 eV of the Fermi level it is lowest (0.21) at +0.85 eV."]}, "run_times": {"this_property": ["Our DFT code, r²SCAN single point with density of states (17 atoms, 6×6×6 k-mesh, 11×11×11 k-mesh for the density of states): 13 s on 16 vCPUs (AMD EPYC)."]}}